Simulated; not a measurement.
{"formula": "Rb2CdCl2F2", "space_group": "I4/mmm", "property": "orbital make-up of the electronic states", "method": {"name": "r²SCAN+rVV10, with Löwdin's projections of the states", "program": "our DFT code", "known_error": "In our tests on 61 crystals, our DFT code and VASP agreed within 0.05 eV on a centre and 1 point on a share nine times in ten, but another choice of orbitals often changes a share by 10 to 60% of itself, and typically moves a centre by 0.1 eV, or by 0.3 for an early metal's d and 0.7 for a metal's p."}, "notes": ["Our DFT code projects the states on free atoms' orbitals, made orthogonal by Löwdin's method, and our own script averages over energy, so counts and shares are approximate.", "A shell's centre is the mean energy of the middle 80% of its filled states, over all its element's atoms, and its marks are the means around their 10% and 90% points. Its count includes its share of the bonds, so a formally empty shell has one too.", "What a shell has below the lowest energy that is counted, as in the 2s bands of N, O and F, is left out, so its count can be short.", "In our tests against measurement (in arXiv:1505.05245 and arXiv:2007.11150), r²SCAN put the d states of Zn and Cd 1.6 to 3.2 eV too high.", "Energies are from the valence-band top, and states are counted down to −12 eV, or −17 for Rb 4p and Cd 4d. A shell may have gaps between its marks, so its centre is a mean and needn't be a level. Weight in a distant band can pull a mark far out, and the centre too.", "The shares of the highest filled and the lowest empty state are means over any states that are degenerate with them. Those within 0.3 eV can differ, since a flatter band nearby can outweigh that state.", "These states are calculated without spin–orbit coupling, which would split Rb 4p.", "The remaining notes are on the crystal's structure and ground state.", "The gap of a halide in r²SCAN+rVV10 is typically 25 to 35% too narrow, by our tests."], "caution": "Some of these results are doubtful; see the notes after them.", "structure": {"cell": {"a": 4.553, "c": 15.599}, "sites": [["Rb", "4e", 0, 0, 0.3742], ["Cd", "2a", 0, 0, 0], ["Cl", "4e", 0, 0, 0.1636], ["F", "4c", 0, 0.5, 0]], "relaxed_in": "r²SCAN+rVV10", "starting_structure": "a calculated one, made by putting other elements into a structure from the Materials Project or the Crystallography Open Database and relaxing it with the learned potential PET-OMat"}, "values": {"filled_shells": {"Rb 4p": {"electrons_per_atom": 6.0, "centre_eV": -8.0, "lower_mark_eV": -8.2, "upper_mark_eV": -7.9}, "Cd 4d": {"electrons_per_atom": 10.0, "centre_eV": -5.76, "lower_mark_eV": -6.2, "upper_mark_eV": -4.3}, "Cl 3p": {"electrons_per_atom": 5.7, "centre_eV": -0.66, "lower_mark_eV": -1.9, "upper_mark_eV": -0.2}, "F 2p": {"electrons_per_atom": 5.8, "centre_eV": -2.07, "lower_mark_eV": -4.1, "upper_mark_eV": -1.1}}, "shares_within_0.3_eV_of_the_valence_band_top_percent": {"Cl 3p": 77, "F 2p": 14, "Cd 4d": 7, "the rest": 2}, "shares_within_0.3_eV_of_the_conduction_band_bottom_percent": {"Cl 3p": 11, "F 2p": 1, "the rest": 88}, "shares_of_the_highest_filled_state_percent": {"Cl 3p": 69, "F 2p": 18, "Cd 4d": 11, "the rest": 1}, "shares_of_the_lowest_empty_state_percent": {"Cl 3p": 9, "the rest": 90}}, "ground_state": {"method": "r²SCAN+rVV10", "program": "our DFT code", "energy_above_hull_meV_per_atom": 0, "magnetic_order": "none"}, "notes_on_the_results": {"notes": ["The highest energy at which Rb 4p holds most of the states is −7.84 eV, and the next band begins 1.30 eV above that.", "The rest of the states lies in shells that aren't named, such as most elements' outer s, or in no orbital, as between the atoms. At the conduction-band bottom it is so large that the named shells are a poor description. Most metals' empty p shells aren't projected on, so their neighbours' counts and shares take in part of that weight."]}, "run_times": {"this_property": ["Our DFT code, r²SCAN+rVV10 single point with density of states (7 atoms, 6×6×6 k-mesh, 13×13×13 k-mesh for the density of states): 18 s on 16 vCPUs (Intel Xeon)."]}}